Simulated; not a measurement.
{"formula": "VCrRu", "space_group": "Amm2", "property": "orbital make-up of the electronic states", "method": {"name": "r²SCAN, with Löwdin's projections of the states", "program": "our DFT code", "known_error": "In our tests on 61 crystals, our DFT code and VASP agreed within 0.05 eV on a centre and 1 point on a share nine times in ten, but another choice of orbitals often changes a share by 10 to 60% of itself, and typically moves a centre by 0.1 eV, or by 0.3 for an early metal's d and 0.7 for a metal's p."}, "notes": ["Our DFT code projects the states on free atoms' orbitals, made orthogonal by Löwdin's method, and our own script averages over energy, so counts and shares are approximate.", "A shell's centre is the mean energy of the middle 80% of its filled states, over all its element's atoms, and its marks are the means around their 10% and 90% points. Its count includes its share of the bonds, so a formally empty shell has one too.", "Energies are from the Fermi level, and states are counted down to −12 eV, or −17 for V 3d and Cr 3d. A shell may have gaps between its marks, so its centre is a mean and needn't be a level. Weight in a distant band can pull a mark far out, and the centre too.", "Densities of states are of both spins, and are converged to about 5%, except beside narrow peaks and in dips. Those at the Fermi level are averaged over about 0.1 eV, so beside a steep edge they take in its tail.", "The rest of the states lies in shells that aren't named, such as most elements' outer s, or in no orbital, as between the atoms. Most metals' empty p shells aren't projected on, so their neighbours' counts and shares take in part of that weight.", "The remaining notes are on the crystal's structure and ground state.", "r²SCAN puts the magnetic metals Cr, Fe and Co too low in energy beside many of their compounds, so one that has been made can seem unstable, most of all where that element is among its competing phases.", "r²SCAN can give a metal moments that are too large, or that the real one lacks, and can choose the wrong order."], "structure": {"cell": {"a": 2.959, "b": 4.218, "c": 12.681}, "sites": [["V", "2a", 0, 0, 0], ["V", "2a", 0, 0, 0.3339], ["Cr", "2a", 0, 0, 0.6564], ["Cr", "2b", 0.5, 0, 0.4992], ["Ru", "2b", 0.5, 0, 0.1722], ["Ru", "2b", 0.5, 0, 0.8354]], "relaxed_in": "r²SCAN", "starting_structure": "a calculated one from the Alexandria database"}, "values": {"filled_shells": {"V 3d": {"electrons_per_atom": 3.8, "centre_eV": -2.37, "lower_mark_eV": -4.5, "upper_mark_eV": -0.6}, "Cr 3d": {"electrons_per_atom": 5.0, "centre_eV": -2.29, "lower_mark_eV": -4.3, "upper_mark_eV": -0.7}, "Ru 4d": {"electrons_per_atom": 7.3, "centre_eV": -3.24, "lower_mark_eV": -4.8, "upper_mark_eV": -1.3}}, "states_at_the_fermi_level_per_eV_per_atom": 0.68, "mean_states_per_eV_per_atom_in_ranges_from_the_fermi_level": {"−1.5 to 0 eV": 0.88, "−0.3 to 0 eV": 0.71, "0 to 0.3 eV": 0.61, "0 to 1.5 eV": 1.21}, "shares_at_the_fermi_level_percent": {"V 3d": 34, "Cr 3d": 29, "Ru 4d": 27, "the rest": 10}, "states_at_the_fermi_level_per_eV_per_atom_of_its_element": {"V 3d": 0.69, "Cr 3d": 0.6, "Ru 4d": 0.54}}, "ground_state": {"method": "r²SCAN", "program": "our DFT code", "energy_above_hull_meV_per_atom": 57, "magnetic_order": "ferrimagnetic"}, "notes_on_the_results": {"notes": ["Within 1.5 eV of the Fermi level the density of states, per eV and atom and averaged over about 0.1 eV, is highest (2.03) at +1.25 eV. Within 1.5 eV of the Fermi level it is lowest (0.57) at −0.70 eV."]}, "run_times": {"this_property": ["Our DFT code, r²SCAN single point with density of states (6 atoms, 972 k-points, 5,632-point k-mesh for the density of states, spin-polarised): 86 s on 16 vCPUs (AMD EPYC)."]}}